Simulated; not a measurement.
{"formula": "MgRhB", "space_group": "P6_222", "property": "orbital make-up of the electronic states", "method": {"name": "r²SCAN, with Löwdin's projections of the states", "program": "our DFT code", "known_error": "In our tests on 61 crystals, our DFT code and VASP agreed within 0.05 eV on a centre and 1 point on a share nine times in ten, but another choice of orbitals often changes a share by 10 to 60% of itself, and typically moves a centre by 0.1 eV, or by 0.3 for an early metal's d and 0.7 for a metal's p."}, "notes": ["Our DFT code projects the states on free atoms' orbitals, made orthogonal by Löwdin's method, and our own script averages over energy, so counts and shares are approximate.", "A shell's centre is the mean energy of the middle 80% of its filled states, over all its element's atoms, and its marks are the means around their 10% and 90% points. Its count includes its share of the bonds, so a formally empty shell has one too.", "Energies are from the Fermi level, and states are counted down to −12 eV, or −17 for B 2p. A shell may have gaps between its marks, so its centre is a mean and needn't be a level. Weight in a distant band can pull a mark far out, and the centre too.", "Densities of states are of both spins, and are converged to about 5%, except beside narrow peaks and in dips. Those at the Fermi level are averaged over about 0.1 eV, so beside a steep edge they take in its tail.", "The rest of the states lies in shells that aren't named, such as most elements' outer s, or in no orbital, as between the atoms. Most metals' empty p shells aren't projected on, so their neighbours' counts and shares take in part of that weight."], "structure": {"cell": {"a": 5.234, "c": 9.416}, "sites": [["Mg", "3a", 0, 0, 0], ["Mg", "3d", 0.5, 0, 0.5], ["Rh", "6f", 0.5, 0, 0.2141], ["B", "6i", 0.4006, 0.8012, 0]], "relaxed_in": "r²SCAN", "starting_structure": "a calculated one from the Open Quantum Materials Database"}, "values": {"filled_shells": {"Rh 4d": {"electrons_per_atom": 8.4, "centre_eV": -3.27, "lower_mark_eV": -5.9, "upper_mark_eV": -1.4}, "B 2p": {"electrons_per_atom": 2.7, "centre_eV": -4.42, "lower_mark_eV": -7.6, "upper_mark_eV": -1.2}}, "states_at_the_fermi_level_per_eV_per_atom": 0.21, "mean_states_per_eV_per_atom_in_ranges_from_the_fermi_level": {"−1.5 to 0 eV": 0.33, "−0.3 to 0 eV": 0.21, "0 to 0.3 eV": 0.19, "0 to 1.5 eV": 0.25}, "shares_at_the_fermi_level_percent": {"Rh 4d": 41, "B 2p": 37, "the rest": 21}, "states_at_the_fermi_level_per_eV_per_atom_of_its_element": {"Rh 4d": 0.26, "B 2p": 0.24}}, "ground_state": {"method": "r²SCAN", "program": "our DFT code", "energy_above_hull_meV_per_atom": 0, "magnetic_order": "none"}, "notes_on_the_results": {"notes": ["Within 1.5 eV of the Fermi level the density of states, per eV and atom and averaged over about 0.1 eV, is highest (0.60) at the lower end of that range. Within 1.5 eV of the Fermi level it is lowest (0.093) at +0.65 eV."]}, "run_times": {"this_property": ["Our DFT code, r²SCAN single point with density of states (18 atoms, 256 k-points, 1,575-point k-mesh for the density of states): 33 s on 16 vCPUs (AMD EPYC)."]}}